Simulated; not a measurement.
{"formula": "V3ICl7", "space_group": "P3m1", "property": "one free layer's structure and bands, and the energy to peel it off the crystal", "method": {"name": "r²SCAN+U+rVV10 (U = 1 eV on V)", "program": "dft", "known_error": "Layers with moments or a Hubbard U are all but untested against measurement, and in our tests of r²SCAN+rVV10 on others its exfoliation energies lay within the wide scatter of measurements for three crystals and 35% under the one measurement for a fourth, and of gapless layers only graphene has been compared, whose work function it put 0.3 eV too low."}, "notes": ["The layer is polar, so its work functions are for its lower face and then its upper one, by the heights in its structure.", "The layer's gap and levels depend on the Hubbard U, and on the program: in our tests on three such layers, two programs' gaps differed by 0.03 to 0.5 eV.", "The layer's values leave out spin–orbit coupling.", "The free layer keeps the order of spins that it has within the crystal, and no other was tried.", "The crystal's spins or orbitals distort it. The bulk structure given here averages that out, but the layer keeps it, and its strain and contacts are counted from the distorted crystal.", "The shortest contact between the crystal's layers is I–Cl.", "The layer was relaxed with about 14 Å of vacuum between its images, keeping its symmetry, and wasn't tested for distortions or unstable vibrations. Its cell is converged to about 0.3% by its stress, with any steps made between relaxations in fixed cells.", "The space group and the ground state are the bulk crystal's, as are the sizes of the errors in the later notes, though their warnings about the method hold for the layer too.", "The remaining notes are on the crystal's structure and ground state.", "r²SCAN+U+rVV10 can choose the wrong magnetic order, or give one to a crystal that really has none."], "caution": "Some of these results are doubtful; see the notes after them.", "values": {"exfoliation_energy_meV_per_Å2": 11.0, "exfoliation_energy_meV_per_atom": 45, "exfoliation_energy_from_a_better_stacking_meV_per_Å2": 11.7, "layer_band_gap_eV": 0.0, "layer_work_function_eV": [6.01, 5.7], "layer_step_in_vacuum_level_eV": 0.32, "layer_magnetic_order": "antiferromagnetic", "layer_thickness_between_outermost_nuclei_Å": 3.3, "layer_strain_when_freed_percent": {"least": 0.2, "greatest": 0.3}, "layer_spacing_in_the_crystal_Å": 6.1, "shortest_contact_between_layers_Å": 3.63}, "structure": {"free_layer": {"layer_group_in_its_standard_setting": "cm11", "cell": {"a": 7.263, "b": 12.482, "gamma": 90.0}, "columns": ["element", "x", "y", "height_Å", "moment_within_its_sphere_μB"], "atoms": [["V", 0.2464, 0.2874, -0.203, -2.11], ["V", 0.2536, 0.7874, -0.203, 2.11], ["V", 0.7464, 0.7874, -0.203, 2.11], ["V", 0.7536, 0.2874, -0.203, -2.11], ["V", 0.0, 0.043, -0.188, 1.79], ["V", 0.5, 0.543, -0.188, -1.79], ["I", 0.0, 0.8726, 1.649, -0.02], ["I", 0.5, 0.3726, 1.649, 0.02], ["Cl", 0.0, 0.2051, -1.649, 0.0], ["Cl", 0.5, 0.7051, -1.649, 0.0], ["Cl", 0.2294, 0.9541, -1.453, -0.03], ["Cl", 0.2706, 0.4541, -1.453, 0.03], ["Cl", 0.7294, 0.4541, -1.453, 0.03], ["Cl", 0.7706, 0.9541, -1.453, -0.03], ["Cl", 0.0, 0.7157, -1.441, -0.04], ["Cl", 0.5, 0.2157, -1.441, 0.04], ["Cl", 0.0, 0.3608, 1.055, 0.05], ["Cl", 0.5, 0.8608, 1.055, -0.05], ["Cl", 0.2319, 0.1246, 1.113, -0.01], ["Cl", 0.2681, 0.6246, 1.113, 0.01], ["Cl", 0.7319, 0.6246, 1.113, 0.01], ["Cl", 0.7681, 0.1246, 1.113, -0.01]], "relaxed_in": "r²SCAN+U+rVV10 (U = 1 eV on V)"}, "bulk_crystal": {"cell": {"a": 7.215, "c": 6.101}, "sites": [["V", "3d", 0.1704, 0.8296, 0], ["I", "1a", 0, 0, 0.2948], ["Cl", "1b", "1/3", "2/3", 0.7595], ["Cl", "3d", 0.4894, 0.5106, 0.2145], ["Cl", "3d", 0.8418, 0.1582, 0.7957]], "relaxed_in": "r²SCAN+U+rVV10 (U = 1 eV on V)", "starting_structure": "a guess, made by putting other elements into another crystal's structure, and relaxing or resizing it with learned potentials"}}, "ground_state": {"method": "r²SCAN+U+rVV10", "program": "dft", "energy_above_hull_meV_per_atom": 37, "magnetic_order": "antiferromagnetic", "kind_of_order_is_decided_in_this_method": false}, "notes_on_the_results": {"notes": ["By an estimate from runs of rigid layers, the crystal would gain 0.7 meV/Å² by sliding its layers to another stacking.", "The layer's bands touch or nearly do, so in this method any gap is under 0.05 eV.", "The cell given is the layer's magnetic one, with 2 times the area of its chemical cell.", "Its electrons with a Hubbard U keep the orbitals that they fill in the crystal.", "The remaining notes are on the crystal's structure and ground state.", "The magnetic order is undecided, since the lowest states are too close to rank with confidence.", "In its magnetic order, a distortion strains the crystal by up to 0.6% and shifts atoms by up to 0.07 Å, which is averaged out in the structure that is given.", "The ground state's Fermi level lies about 0.2 eV above a gap of about 0.7 eV, with 2 electrons between them for every 22 atoms.", "The crystal comes out as a metal with its U, which suits insulators: a U favours moments, and an order of charges or orbitals that would open a gap can be missed."]}, "run_times": {"this_property": ["r²SCAN+U+rVV10 single point, 10 runs (22 atoms, spin-polarised): from 1.8 min (40 k-points, cell with vacuum) to 11 min (440 k-points) on 16 vCPUs (Intel Xeon), summing to 40 min.", "r²SCAN+U+rVV10 relaxation in a fixed cell, 4 runs (22 atoms, 40 k-points, spin-polarised, cell with vacuum): from 3.3 min (4 steps) to 6.9 min (5 steps) on 16 vCPUs (Intel Xeon), summing to 18 min.", "r²SCAN+U+rVV10 single point with band energies (22 atoms, 40 k-points, bands at 69 k-points, spin-polarised, cell with vacuum): 5.0 min on 16 vCPUs (Intel Xeon).", "Together these used 17 vCPU-hours."]}}